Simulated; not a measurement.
{"formula": "ScTi3", "space_group": "Cmcm", "property": "magnetic ground state among collinear orders", "method": {"name": "r²SCAN", "program": "dft", "known_error": "On metals with no moment on V to Ni or in an f shell in our tests, it told rightly whether a magnet has a net moment or is an antiferromagnet in 4 of 7, gave moments to 7 of 18 that have no magnetic order, and made weak magnets' moments several times too large. Its competing phases and elements may have used any of our builds. Put on one zero, their energies agreed within 0.13 meV per atom in nine of ten, but about one magnetic run in fifty ended in another state."}, "values": {"magnetic_order": "none", "kind_of_order_is_decided_in_this_method": true, "net_moment_μB_per_formula_unit": 0.0}, "structure": {"cell": {"a": 6.08, "b": 10.495, "c": 4.714}, "sites": [["Sc", "4c", 0, 0.0871, 0.25], ["Ti", "4c", 0, 0.5822, 0.25], ["Ti", "8g", 0.2405, 0.332, 0.25]], "relaxed_in": "r²SCAN", "starting_structure": "a calculated one from the Open Quantum Materials Database"}, "ground_state": {"method": "r²SCAN", "program": "dft", "energy_above_hull_meV_per_atom": 77}, "notes_on_the_results": {"notes": ["No lower state came from starting with parallel spins."]}}